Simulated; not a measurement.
{"molecule": "RuOCl", "what": "How chlorooxoruthenium ionises, takes up an electron and breaks into ions, in the gas", "formula": "ClORu", "about": "Each species is calculated as one molecule in vacuum, in its lowest form found. Molecules are chosen to fill series, and some have never been made.", "series": ["The ions of MOCl, in the gas", "The ions of Ru(O)X, in the gas", "The ions of RuOₙCl, in the gas", "The ions of RuOClₙ, in the gas", "Ions by the loss of O from MOCl, in the gas", "Ions by the loss of O from Ru(O)X, in the gas", "Ions by the loss of O from RuOClₙ, in the gas", "Ions by the loss of Cl from MOCl, in the gas", "Ions by the loss of X from Ru(O)X, in the gas", "Ions by the loss of Cl from RuOₙCl, in the gas", "Ions by the loss of Cl from RuOClₙ, in the gas"], "method": {"program": "PySCF 2.15.1, with density fitting. Our own code converges most of its orbitals, by direct minimisation, moves the atoms, and does some of its sums in a faster order.", "structures": "Relaxed in ωB97X-D3(BJ) and def2-TZVP (def2-SVP on C and H past 12 atoms), with core potentials beyond Kr, and with diffuse s and p functions for an anion. Differences of its forces gave the harmonic vibrations. Hirshfeld's charges and spins rest on spherical, spin-restricted Hartree–Fock atoms in their ground configurations, with fractional fillings.", "search": "A neutral's shapes, conformers and spins were searched with the learned potential OrbMol-v2, and then with DFT. Each ion was relaxed in its likely spins, first in def2-SVP, from the neutral's structure, from forms that the potential proposed and, with up to 8 atoms, from stretched and bent ones. It's the lowest form that any start reached, even if its bonds changed. Other isomers weren't searched for, and may lie lower.", "energies": "Differences of single points on those structures, with all electrons and scalar relativity (X2C), in x2c-TZVPPall with diffuse s, p and d functions (on H, x2c-TZVPall with a diffuse s). Each electronic state is the lowest found in ωB97X-D3(BJ), and the other methods start from it. Open shells are unrestricted, and so is a singlet where that was found to lower it. The main method is ωB97M-V, whose VV10 term is added after convergence, and B2GP-PLYP is a double hybrid. Each species has the spin that is lowest in ωB97M-V, unless all three other functionals put another lower. PBE0, and r²SCAN more so, tend to spread a hole or an extra electron too widely, which makes such ions too stable. An anion counts only if it holds its electron, in ωB97M-V and at its own structure, since the energy of one that doesn't depends on the basis.", "CCSD(T)": "On BHandHLYP's determinant of the same state, in x2c-QZVPPall with diffuse s to f functions (on H, x2c-TZVPPall with diffuse s and p). The empty orbitals are cut to the natural ones with fillings over about 10⁻⁴, and MP2 adds the rest. The valence is correlated, with the outer core of groups 1 to 12 and the filled d shell of groups 13 and 14. It isn't extrapolated to a complete basis.", "shared_terms": "Every method's value includes the same spin–orbit shift, from two-component X2C with Boettger's screening, in a split-valence basis, with 30% exact and 70% non-collinear Slater exchange, whose spin part is scaled where a transition metal's spin would otherwise change. In tests that scaling itself lowered a state by up to 0.14 eV (2% of an ionisation energy), and which states had it isn't recorded. The shift can also miss much of a degenerate level's lowering, which matters most in small radicals of heavy metals. Adiabatic values and thresholds are for 0 K, with the same unscaled zero-point energies. Vertical ones have none. An affinity is positive where the anion lies below the neutral.", "neutrals_whose_search_was_refined_in_PBE0-D3(BJ)_in_dft": ["RuCl", "RuO"]}, "checks_against_measurements": ["On 24 measured vertical ionisation energies of transition metals' compounds (d⁰ and d¹⁰ halides and oxides, metallocenes and two carbonyls), ωB97M-V is off by a mean of 0.22 eV (2.3%), which passes the limit of 5% that was set beforehand, as do its trends. It had no case like this one, so this counts as unchecked.", "On 23 measured adiabatic ionisation energies of transition metals' compounds (small oxides, carbonyls, Cp compounds and three monofluorides), ωB97M-V is off by a mean of 0.22 eV (2.9%), which passes the limit of 5% that was set beforehand, as do its trends. It had no case like this one, so this counts as unchecked.", "On 36 measured adiabatic electron affinities of transition metals' compounds (mostly oxides and carbonyls, with only two halides), ωB97M-V is off by a mean of 0.20 eV (9.8%), which passes the limit of 12% that was set beforehand, as do its trends. It had no case like this one, so this counts as unchecked.", "On 14 measured vertical detachment energies (two thirds of them of metal halides' closed-shell anions), ωB97M-V is off by a mean of 0.13 eV (2.7%), but that is too few to judge. It gave no value for 1 more. Its mean signed error is -2.0%, and its largest is 0.22 eV. Its differences between related molecules are 17% off, and 5 of the 5 that are clearly not zero have the right sign. The other methods' mean errors are PBE0-D3(BJ) 11.1% on 14, r²SCAN-D4 15.0% on 14, B2GP-PLYP-D3(BJ) 5.4% on 14, CCSD(T) 1.2% on 14.", "On 16 measured thresholds of dissociative ionisation (of halomethanes, three hydrides and three carbonyls), ωB97M-V is off by a mean of 0.25 eV (2.1%), which passes the limit of 3% that was set beforehand, as do its trends. It had no case like this one, so this counts as unchecked.", "Vertical affinities and the other thresholds have no check of their own."], "check_of_the_search": "120 of these molecules, of up to 25 atoms, were drawn at random and calculated again from other starts, with twice the search. Of 63 main-group ones, 59 kept their ionisation energies and adiabatic affinity within 0.05 eV (about 0.5% of an ionisation energy), and in 1 a value changed by over 0.2 eV or only one search found the ion. Of 57 with a transition metal, 54 kept their ionisation energies and adiabatic affinity within 0.05 eV (about 0.5% of an ionisation energy), and in none a value changed by over 0.2 eV or only one search found the ion.", "check_in_a_second_code": "Psi4 1.11 repeated ωB97M-V's single points for 56 small molecules drawn at random, from its own first guess and with no search for the electronic state. Of 99 adiabatic ionisation energies and affinities, 88 agree within 0.02 eV (about 0.2% of an ionisation energy, or 1% of an affinity), and 9 differ by over 0.1 eV. In 8 of those Psi4's total energies are the higher, as they would be if it stopped in a higher state. The median difference is 0.3 meV. ", "doubts": ["Some of these results are doubtful; see the notes after them."], "ionisation": {"vertical_ionisation_energy": {"eV": {"ωB97M-V": 9.65, "PBE0-D3(BJ)": 9.64, "r²SCAN-D4": 9.52, "B2GP-PLYP-D3(BJ)": 9.33, "CCSD(T)": 9.5}, "agreement": "They agree on its sign, and span 0.32 eV (3% of ωB97M-V's)."}, "adiabatic_ionisation_energy": {"eV": {"ωB97M-V": 9.03, "PBE0-D3(BJ)": 9.22, "r²SCAN-D4": 9.34, "B2GP-PLYP-D3(BJ)": 8.8, "CCSD(T)": 8.93}, "agreement": "They agree on its sign, and span 0.54 eV (6% of ωB97M-V's).", "of_which_eV": {"zero-point": 0.02, "spin–orbit": 0.04}}, "the_ion's_relaxation_from_the_neutral's_structure_in_ωB97M-V_eV": -0.68, "the_orbital_that_is_emptied_in_ωB97M-V": {"percent_on": {"Ru 4d": 42, "O 2p": 24, "Ru 5s": 22, "Cl 3p": 6, "beyond the free atoms' filled and partly filled shells": 5}, "rms_radius_Å": 1.5, "without_that_electron_it_is_a": "triplet"}}, "attachment": {"vertical_electron_affinity": {"eV": {"ωB97M-V": 2.11, "PBE0-D3(BJ)": 1.94, "r²SCAN-D4": 1.93, "B2GP-PLYP-D3(BJ)": 1.87, "CCSD(T)": 2.07}, "agreement": "They agree on its sign, and span 0.24 eV (11% of ωB97M-V's).", "of_which_eV": {"spin–orbit": 0.0}}, "adiabatic_electron_affinity": {"eV": {"ωB97M-V": 2.51, "PBE0-D3(BJ)": 2.44, "r²SCAN-D4": 2.34, "B2GP-PLYP-D3(BJ)": 2.37, "CCSD(T)": 2.49}, "agreement": "They agree on its sign, and span 0.17 eV (7% of ωB97M-V's).", "of_which_eV": {"zero-point": 0.01, "spin–orbit": -0.01}}, "anion's_vertical_detachment_energy": {"eV": {"ωB97M-V": 3.06, "PBE0-D3(BJ)": 2.99, "r²SCAN-D4": 2.86, "B2GP-PLYP-D3(BJ)": 3.59, "CCSD(T)": 3.11}, "agreement": "They agree on its sign, and span 0.73 eV (24% of ωB97M-V's).", "of_which_eV": {"spin–orbit": -0.15}}, "the_ion's_relaxation_from_the_neutral's_structure_in_ωB97M-V_eV": -0.39, "the_extra_electron's_orbital_in_the_relaxed_anion_in_ωB97M-V": {"percent_on": {"O 2p": 56, "Ru 4d": 35, "Cl 3p": 5}, "rms_radius_Å": 1.6, "without_that_electron_it_is_a": "quartet"}}, "breaking": {"a_threshold_is": "The least energy that an electron has to bring, for two parts at rest in their lowest forms. An ion can appear later than that, since no barrier or rate of breaking is calculated, and attachment happens only at the molecule's resonances, which aren't calculated either. A negative threshold means that the step gives out energy. To break a bond into neutrals or an ion pair, an electron usually has to excite the molecule first, which can take several eV more than the energy given. Only the breaks that are listed were calculated, and another, such as one within a ligand or the loss of H2 or HX, may need less.", "breaks": [{"parts": [{"species": "RuCl", "name": "ruthenium monochloride", "spins": {"RuCl": "quartet", "RuCl⁺": "quintet", "RuCl⁻": "quintet"}, "in_ωB97M-V_eV": {"adiabatic ionisation energy": 8.3, "adiabatic electron affinity": 1.24}}, {"species": "O", "name": "oxygen atom", "spins": {"O": "triplet", "O⁺": "quartet", "O⁻": "doublet"}, "in_ωB97M-V_eV": {"adiabatic ionisation energy": 13.79, "adiabatic electron affinity": 1.47}}], "thresholds": [{"bond dissociation energy at 0 K": "RuOCl → RuCl + O", "eV": {"ωB97M-V": 4.37, "PBE0-D3(BJ)": 4.59, "r²SCAN-D4": 5.2, "B2GP-PLYP-D3(BJ)": 4.87, "CCSD(T)": 4.81}, "agreement": "They agree on its sign, and span 0.83 eV (19% of ωB97M-V's).", "of_which_eV": {"zero-point": -0.08, "spin–orbit": -0.15}}, {"dissociative ionisation": "e⁻ + RuOCl → RuCl⁺ + O + 2 e⁻", "eV": {"ωB97M-V": 12.67, "PBE0-D3(BJ)": 12.73, "r²SCAN-D4": 13.25, "B2GP-PLYP-D3(BJ)": 13.05, "CCSD(T)": 12.93}, "agreement": "They agree on its sign, and span 0.58 eV (5% of ωB97M-V's).", "of_which_eV": {"zero-point": -0.07, "spin–orbit": 0.01}, "dissociation_energy_of_RuOCl⁺_into_these_in_ωB97M-V_eV": 3.64}, {"dissociative ionisation": "e⁻ + RuOCl → RuCl + O⁺ + 2 e⁻", "eV": {"ωB97M-V": 18.16, "PBE0-D3(BJ)": 18.42, "r²SCAN-D4": 18.89, "B2GP-PLYP-D3(BJ)": 18.52, "CCSD(T)": 18.32}, "agreement": "They agree on its sign, and span 0.73 eV (4% of ωB97M-V's).", "of_which_eV": {"zero-point": -0.08, "spin–orbit": -0.15}, "dissociation_energy_of_RuOCl⁺_into_these_in_ωB97M-V_eV": 9.13}, {"dissociative attachment": "e⁻ + RuOCl → RuCl⁻ + O", "eV": {"ωB97M-V": 3.13, "PBE0-D3(BJ)": 3.26, "r²SCAN-D4": 3.69, "B2GP-PLYP-D3(BJ)": 3.47, "CCSD(T)": 3.24}, "agreement": "They agree on its sign, and span 0.56 eV (18% of ωB97M-V's).", "of_which_eV": {"zero-point": -0.08, "spin–orbit": 0.0}, "dissociation_energy_of_RuOCl⁻_into_these_in_ωB97M-V_eV": 5.65}, {"dissociative attachment": "e⁻ + RuOCl → RuCl + O⁻", "eV": {"ωB97M-V": 2.9, "PBE0-D3(BJ)": 3.22, "r²SCAN-D4": 3.71, "B2GP-PLYP-D3(BJ)": 3.5, "CCSD(T)": 3.42}, "agreement": "They agree on its sign, and span 0.81 eV (28% of ωB97M-V's).", "of_which_eV": {"zero-point": -0.08, "spin–orbit": -0.15}, "dissociation_energy_of_RuOCl⁻_into_these_in_ωB97M-V_eV": 5.41}, {"ion pair": "e⁻ + RuOCl → RuCl⁺ + O⁻ + e⁻", "eV": {"ωB97M-V": 11.2, "PBE0-D3(BJ)": 11.37, "r²SCAN-D4": 11.76, "B2GP-PLYP-D3(BJ)": 11.67, "CCSD(T)": 11.54}, "agreement": "They agree on its sign, and span 0.56 eV (5% of ωB97M-V's).", "of_which_eV": {"zero-point": -0.07, "spin–orbit": 0.01}}]}, {"parts": [{"species": "RuO", "name": "ruthenium monoxide", "spins": {"RuO": "quintet", "RuO⁺": "doublet", "RuO⁻": "quartet"}, "in_ωB97M-V_eV": {"adiabatic ionisation energy": 8.33, "adiabatic electron affinity": 1.32}}, {"species": "Cl", "name": "chlorine atom", "spins": {"Cl": "doublet", "Cl⁺": "triplet", "Cl⁻": "singlet"}, "in_ωB97M-V_eV": {"adiabatic ionisation energy": 12.99, "adiabatic electron affinity": 3.59}}], "thresholds": [{"bond dissociation energy at 0 K": "RuOCl → RuO + Cl", "eV": {"ωB97M-V": 3.66, "PBE0-D3(BJ)": 3.61, "r²SCAN-D4": 3.72, "B2GP-PLYP-D3(BJ)": 3.59, "CCSD(T)": 3.61}, "agreement": "They agree on its sign, and span 0.13 eV (4% of ωB97M-V's).", "of_which_eV": {"zero-point": -0.04, "spin–orbit": -0.03}}, {"dissociative ionisation": "e⁻ + RuOCl → RuO⁺ + Cl + 2 e⁻", "eV": {"ωB97M-V": 11.99, "PBE0-D3(BJ)": 12.41, "r²SCAN-D4": 12.86, "B2GP-PLYP-D3(BJ)": 12.03, "CCSD(T)": 12.14}, "agreement": "They agree on its sign, and span 0.87 eV (7% of ωB97M-V's).", "of_which_eV": {"zero-point": -0.03, "spin–orbit": -0.1}, "dissociation_energy_of_RuOCl⁺_into_these_in_ωB97M-V_eV": 2.96}, {"dissociative ionisation": "e⁻ + RuOCl → RuO + Cl⁺ + 2 e⁻", "eV": {"ωB97M-V": 16.64, "PBE0-D3(BJ)": 16.58, "r²SCAN-D4": 16.75, "B2GP-PLYP-D3(BJ)": 16.47, "CCSD(T)": 16.52}, "agreement": "They agree on its sign, and span 0.28 eV (2% of ωB97M-V's).", "of_which_eV": {"zero-point": -0.04, "spin–orbit": 0.0}, "dissociation_energy_of_RuOCl⁺_into_these_in_ωB97M-V_eV": 7.61}, {"dissociative attachment": "e⁻ + RuOCl → RuO⁻ + Cl", "eV": {"ωB97M-V": 2.34, "PBE0-D3(BJ)": 2.43, "r²SCAN-D4": 2.46, "B2GP-PLYP-D3(BJ)": 2.41, "CCSD(T)": 2.16}, "agreement": "They agree on its sign, and span 0.30 eV (13% of ωB97M-V's).", "of_which_eV": {"zero-point": -0.04, "spin–orbit": -0.04}, "dissociation_energy_of_RuOCl⁻_into_these_in_ωB97M-V_eV": 4.85}, {"dissociative attachment": "e⁻ + RuOCl → RuO + Cl⁻", "eV": {"ωB97M-V": 0.07, "PBE0-D3(BJ)": 0.09, "r²SCAN-D4": 0.15, "B2GP-PLYP-D3(BJ)": 0.08, "CCSD(T)": 0.09}, "agreement": "They agree on its sign, and span 0.08 eV (114% of ωB97M-V's).", "of_which_eV": {"zero-point": -0.04, "spin–orbit": 0.01}, "dissociation_energy_of_RuOCl⁻_into_these_in_ωB97M-V_eV": 2.59}, {"ion pair": "e⁻ + RuOCl → RuO⁺ + Cl⁻ + e⁻", "eV": {"ωB97M-V": 8.41, "PBE0-D3(BJ)": 8.89, "r²SCAN-D4": 9.29, "B2GP-PLYP-D3(BJ)": 8.52, "CCSD(T)": 8.62}, "agreement": "They agree on its sign, and span 0.88 eV (10% of ωB97M-V's).", "of_which_eV": {"zero-point": -0.03, "spin–orbit": -0.06}}]}], "notes": ["In ωB97M-V the lowest dissociative ionisation here is e⁻ + RuOCl → RuO⁺ + Cl + 2 e⁻, at 11.99 eV. It's the lowest in the other methods too.", "In ωB97M-V the lowest dissociative attachment here is e⁻ + RuOCl → RuO + Cl⁻, at 0.07 eV. It's the lowest in the other methods too."]}, "structures": [{"species": "RuOCl", "spin": "quartet", "⟨S²⟩_in_ωB97M-V": 3.76, "spins_relaxed": ["doublet", "quartet", "sextet"], "electronic_energies_of_other_low_spins_over_this_one_eV": {"doublet": {"ωB97M-V": -0.06, "PBE0-D3(BJ)": 0.13, "r²SCAN-D4": 0.21, "B2GP-PLYP-D3(BJ)": 0.01}}, "starts_relaxed": {"by the learned potential": 30, "by DFT": 15}, "in_ωB97X-D3(BJ)": {"parts": [{"part": "Ru", "count": 1, "Hirshfeld_charge_e": 0.57, "Hirshfeld_spin": 2.39}, {"part": "O", "count": 1, "distances_Å": {"Ru–O": 1.662}, "Hirshfeld_charge_e": -0.31, "Hirshfeld_spin": 0.52}, {"part": "Cl", "count": 1, "distances_Å": {"Ru–Cl": 2.226}, "Hirshfeld_charge_e": -0.26, "Hirshfeld_spin": 0.09}], "angles_degrees": {"Cl–Ru–O": [125]}, "zero_point_energy_eV": 0.098, "harmonic_wavenumbers_cm⁻¹": "146 406 1024", "atoms_Å": "Ru 0.000 0.000 0.000; O -0.359 -1.620 0.086; Cl 1.747 0.980 0.971"}}, {"species": "RuOCl⁺", "spin": "singlet", "spins_relaxed": ["singlet", "triplet", "quintet"], "electronic_energies_of_other_low_spins_over_this_one_eV": {"triplet": {"ωB97M-V": 0.55, "PBE0-D3(BJ)": 0.36, "r²SCAN-D4": 0.18, "B2GP-PLYP-D3(BJ)": 0.57}, "quintet": {"ωB97M-V": 0.69, "PBE0-D3(BJ)": 0.31, "r²SCAN-D4": 0.04, "B2GP-PLYP-D3(BJ)": 0.87}}, "starts_relaxed": {"by the learned potential": 60, "by DFT": 25}, "in_ωB97X-D3(BJ)": {"parts": [{"part": "Ru", "count": 1, "Hirshfeld_charge_e": 1.0}, {"part": "O", "count": 1, "distances_Å": {"Ru–O": 1.562}, "Hirshfeld_charge_e": -0.03}, {"part": "Cl", "count": 1, "distances_Å": {"Ru–Cl": 2.139}, "Hirshfeld_charge_e": 0.03}], "angles_degrees": {"Cl–Ru–O": [147]}, "zero_point_energy_eV": 0.115, "harmonic_wavenumbers_cm⁻¹": "150 496 1213", "atoms_Å": "Ru 0.000 0.000 0.000; O -0.727 -1.364 -0.222; Cl 1.656 1.032 0.875"}}, {"species": "RuOCl⁻", "spin": "quintet", "⟨S²⟩_in_ωB97M-V": 6.01, "spins_relaxed": ["singlet", "triplet", "quintet", "septet"], "electronic_energies_of_other_low_spins_over_this_one_eV": {"triplet": {"ωB97M-V": 0.24, "PBE0-D3(BJ)": 0.42, "r²SCAN-D4": 0.43, "B2GP-PLYP-D3(BJ)": 0.36}, "singlet": {"ωB97M-V": 0.33, "PBE0-D3(BJ)": 0.5, "r²SCAN-D4": 0.43, "B2GP-PLYP-D3(BJ)": 0.4, "note": "This is a mixture of spins (⟨S²⟩ is 0.72 in ωB97M-V), so the pure singlet's gap may differ much."}}, "starts_relaxed": {"by the learned potential": 64, "by DFT": 25}, "in_ωB97X-D3(BJ)": {"parts": [{"part": "Ru", "count": 1, "Hirshfeld_charge_e": 0.13, "Hirshfeld_spin": 3.24}, {"part": "O", "count": 1, "distances_Å": {"Ru–O": 1.755}, "Hirshfeld_charge_e": -0.58, "Hirshfeld_spin": 0.64}, {"part": "Cl", "count": 1, "distances_Å": {"Ru–Cl": 2.419}, "Hirshfeld_charge_e": -0.54, "Hirshfeld_spin": 0.12}], "angles_degrees": {"Cl–Ru–O": [180]}, "zero_point_energy_eV": 0.083, "harmonic_wavenumbers_cm⁻¹": "103 106 286 850", "atoms_Å": "Ru 0.000 0.000 0.000; O -1.187 -1.164 -0.563; Cl 1.629 1.608 0.783"}}], "notes_on_the_results": {"doubts": ["ωB97M-V is 0.52 eV from CCSD(T) for e⁻ + RuOCl → RuCl + O⁻ (and over 0.35 eV for 1 more threshold), so the main value is unsure.", "CCSD(T) is unsure, since its triples move it by 0.77 eV for e⁻ + RuOCl → RuCl + O⁺ + 2 e⁻ (and over 0.6 eV for 3 more thresholds).", "The methods disagree on the spin of RuOCl: the doublet is lower in ωB97M-V, by up to 0.06 eV. The relaxed RuOCl is taken as the quartet in every method.", "The methods disagree on the spin of RuO⁺: the quartet is lower in PBE0-D3(BJ) and r²SCAN-D4, by up to 0.39 eV. The relaxed RuO⁺ is taken as the doublet in every method.", "In the reference determinant of CCSD(T), RuO⁺ is a mixture of spins (⟨S²⟩ is 1.04, against 0.75 for a pure doublet), which makes CCSD(T) less sure.", "In the reference determinant of B2GP-PLYP-D3(BJ), RuO⁻ is a mixture of spins (⟨S²⟩ is 4.10, against 3.75 for a pure quartet), which makes B2GP-PLYP-D3(BJ) less sure.", "The run of RuOCl⁺ at the neutral's structure with spin–orbit coupling didn't converge in its own spin, so its values lack that shift.", "In the reference determinant of B2GP-PLYP-D3(BJ), RuOCl⁻ at the neutral's structure is a mixture of spins (⟨S²⟩ is 2.20, against 2.00 for a pure triplet), which makes B2GP-PLYP-D3(BJ) less sure.", "In B2GP-PLYP-D3(BJ), RuOCl⁻ at the neutral's structure slid away from the electronic state that it started in.", "In the reference determinant of B2GP-PLYP-D3(BJ), RuOCl at the anion's structure is a mixture of spins (⟨S²⟩ is 4.43, against 3.75 for a pure quartet), which makes B2GP-PLYP-D3(BJ) less sure."]}, "run_times": ["search over shapes, conformers and spins, with the learned potential OrbMol-v2 (3 atoms): 12 s on 4 vCPUs (AMD EPYC).", "ωB97X-D3(BJ) relaxations of a neutral species, with its vibrations, and its single points in four functionals and with spin–orbit coupling, and its ions at that structure, its Hartree–Fock orbitals and its dipole in small fields, in PySCF, 5 runs (1 to 3 atoms): 20 to 895 s each on 4 vCPUs (AMD EPYC, Intel Xeon).", "CCSD(T) in a quadruple-zeta basis, in PySCF, 12 runs (2 to 3 atoms): 57 to 585 s each on 8 vCPUs (AMD EPYC, Intel Xeon).", "search over the ions' shapes, conformers and spins, with the learned potential OrbMol-v2 (3 atoms): 32 s on 4 vCPUs (AMD EPYC).", "ωB97X-D3(BJ) relaxations of a cation, with its vibrations, and its single points in four functionals and with spin–orbit coupling, in PySCF, 5 runs (1 to 3 atoms): 7 to 690 s each on 4 vCPUs (AMD EPYC).", "ωB97X-D3(BJ) relaxations of an anion, with its vibrations, and its single points in four functionals and with spin–orbit coupling, in PySCF, 5 runs (1 to 3 atoms): 10 to 1,121 s each on 4 vCPUs (AMD EPYC).", "CCSD(T) in a quadruple-zeta basis, in PySCF, 6 runs (1 atoms): 5 to 10 s each on 4 vCPUs (AMD EPYC)."]}